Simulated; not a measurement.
{"material": "ZrOs on Si(001)", "family": "metallic compounds on silicon and germanium", "design": {"semiconductor": "Si", "face": "(001)", "contact": "ZrOs"}, "name": "ZrOs on Si(001)", "semiconductor": "Si", "semiconductor_face": "(001)", "contact": "ZrOs", "contact_structure": "relaxed from COD 1523503", "contact_space_group": "Pm-3m", "spin": "none, so any magnetic order is left out", "terminating_element": null, "segregated_element": null, "method": "Periodic cells of alternating semiconductor and contact, each with two interfaces and its own orientation of the contact, which takes the strain. The learned potential PET-MAD chose each cell's endings and arrangement. Our DFT code then relaxed all but the semiconductor's middle in r²SCAN (PAW, 480 eV). A barrier joins r²SCAN's Fermi level to the bulk's HSE06 band edges through the electrostatic potential in that middle, with spin–orbit coupling in the valence edge. It and the interface energy are means of the cell's two interfaces. The interface energy is against the bulk semiconductor and the strained contact, whose strain energy is the learned potential's, at the chemical potentials given, which are in the middle of any range that is left free, and against the pure element for any added atoms. That with no reservoir has each cell at the potentials that favour it least, of those that the two crystals allow. A relaxation has settled once its forces are under 0.12 eV/Å and the next step promises under 0.03 eV, or once they are under 0.35 eV/Å and two steps have gained under 0.03 eV.", "check_against_measurements": {"summary": "This method failed its comparison with measurements on such contacts. Against published barriers of 12 compound contacts on Si and Ge, half of them sputtered nitrides and most with one reading, it was 0.30 eV off (root mean square). The difference between two contacts was 0.36 eV off, which is worse than the 0.26 eV of predicting none, and had the right sign in only 7 of 18 pairs that differ by 0.2 eV or more. Three of the nitrides, including the worst miss, had an amorphous layer at the interface, which the calculation lacks, but it fails without them too. SiGe and interface energies are unchecked. So these values are this method's, and aren't known to be a real contact's.", "properties": {}}, "notes": ["every interface is clean and at 0 K; the search lets the outer 3 to 4 Å of each crystal mix, which for a reactive metal can take up most or all of the contact, as that may be only 11 Å thick", "the search is short and can miss the lowest arrangement, and the barriers have no image lowering or band bending", "the k-mesh is shifted to leave out the zone's centre, so states at a band's very edge aren't sampled; a negative barrier means that the Fermi level lies in the band, and its size is rough", "VASP supplied the band edges' small steps from the k-mesh to the true extrema, and the spin–orbit shift"], "caution": "Some of these results are doubtful; see the notes after them.", "electron_barrier_eV": 0.29, "hole_barrier_eV": 0.82, "hse06_band_gap_eV": 1.12, "interface_energy_J_per_m2": 0.84, "interface_energy_with_no_reservoir_J_per_m2": 1.01, "values_are": "means over the cells", "cells_without_a_result": 0, "barrier_standard_error_eV": 0.08, "barrier_standard_error_is": "from the 0.14 eV by which such a contact's cells usually scatter", "chemical_potentials_against_the_elements_eV": {"Si": 0.0, "Zr": -0.63, "Os": -0.63}, "cells": [{"contact_face": "(111)", "contact_strains_percent": [-0.3, -4.0], "area_angstrom2": 88.8, "formula": "Os33Si108Zr33", "electron_barrier_eV": 0.25, "hole_barrier_eV": 0.87, "interface_energy_J_per_m2": 0.62, "rough_electron_barriers_at_the_semiconductors_upper_and_lower_faces_from_the_field_in_its_middle_eV": [0.19, 0.3], "k_mesh": [4, 2, 1], "largest_force_eV_per_angstrom": 0.108, "relaxation_settled": true, "thickest_mixed_layer_angstrom": 1.8, "contact_atoms": 66, "contact_atoms_over_3.6_angstrom_from_the_semiconductors": 35, "structure_from_the_learned_potential": {"lattice_angstrom": [[-7.693, 0.0, 0.0], [-3.846, -11.539, 0.0], [3.055, 3.239, 36.769]], "species": ["Zr", "Zr", "Zr", "Zr", "Zr", "Os", "Os", "Os", "Os", "Os", "Zr", "Zr", "Zr", "Zr", "Zr", "Os", "Os", "Os", "Os", "Si", "Si", "Si", "Si", "Si", "Si", "Si", "Zr", "Si", "Si", "Si", "Si", "Si", "Si", "Si", "Si", "Si", "Si", "Si", "Si", "Si", "Si", "Si", "Si", "Si", "Si", "Si", "Si", "Si", "Si", "Si", "Si", "Si", "Si", "Si", "Si", "Si", "Si", "Si", "Si", "Si", "Si", "Si", "Si", "Si", "Si", "Si", "Si", "Si", "Si", "Si", "Si", "Si", "Si", "Si", "Si", "Si", "Si", "Si", "Si", "Si", "Si", "Si", "Si", "Si", "Si", "Si", "Si", "Si", "Si", "Si", "Si", "Si", "Si", "Si", "Si", "Si", "Si", "Si", "Si", "Si", "Si", "Si", "Si", "Si", "Si", "Si", "Si", "Si", "Si", "Si", "Si", "Si", "Si", "Si", "Si", "Si", "Si", "Si", "Si", "Si", "Si", "Si", "Zr", "Zr", "Si", "Os", "Si", "Si", "Si", "Si", "Si", "Os", "Os", "Os", "Zr", "Zr", "Zr", "Zr", "Zr", "Os", "Os", "Os", "Os", "Os", "Zr", "Zr", "Zr", "Zr", "Zr", "Os", "Os", "Os", "Os", "Os", "Zr", "Zr", "Zr", "Zr", "Zr", "Os", "Os", "Os", "Os", "Os", "Zr", "Zr", "Zr", "Zr", "Zr", "Os", "Os", "Os", "Os", "Os"], "cartesian_positions_angstrom": [[-3.45, -3.349, -15.477], [-7.344, -5.695, -15.389], [-3.508, -7.996, -15.325], [-7.365, -1.057, -15.328], [-7.392, -10.316, -15.289], [-4.802, -5.747, -14.521], [-8.5, -3.361, -14.443], [-4.805, -0.987, -14.39], [-4.844, -10.407, -14.362], [-8.662, -7.93, -14.337], [-5.714, -3.344, -13.432], [-2.316, -5.338, -13.328], [-5.995, -8.098, -13.269], [-10.096, -10.127, -13.171], [-2.446, -1.48, -13.098], [-7.346, -5.649, -12.544], [-7.354, -10.317, -12.506], [-7.294, -1.143, -12.518], [-3.426, -7.563, -12.206], [-5.003, -5.731, -12.17], [-8.278, -3.453, -12.012], [-8.696, -7.709, -11.973], [-4.99, -10.781, -11.948], [-4.951, -0.657, -11.943], [-3.582, -3.815, -11.398], [-3.89, -9.204, -10.446], [-6.11, -3.937, -10.383], [-7.675, -9.286, -10.303], [-7.894, -1.822, -10.278], [-3.54, -6.04, -10.27], [-7.534, -6.46, -10.21], [-3.996, -1.906, -10.153], [-9.67, -9.578, -9.003], [-5.739, -9.463, -8.929], [-2.029, -1.824, -8.84], [-9.401, -5.841, -8.834], [-5.554, -5.993, -8.802], [-5.929, -1.876, -8.743], [-1.889, -3.837, -7.56], [-5.787, -11.424, -7.546], [-9.65, -11.434, -7.51], [-9.611, -7.744, -7.487], [-5.77, -3.918, -7.478], [-5.734, -7.761, -7.344], [-7.713, -7.702, -6.097], [-7.704, -3.854, -6.129], [-3.792, -7.702, -6.075], [-3.807, -3.858, -6.156], [-3.852, 0.026, -6.151], [-0.034, 0.02, -6.14], [-7.693, -5.77, -4.76], [-7.693, -1.923, -4.76], [-3.846, -5.77, -4.76], [-3.846, -1.923, -4.76], [-7.693, -9.616, -4.76], [-3.846, -9.616, -4.76], [-5.77, -9.616, -3.4], [-5.77, -5.77, -3.4], [-9.616, -9.616, -3.4], [-1.923, -5.77, -3.4], [-1.923, -1.923, -3.4], [-5.77, -1.923, -3.4], [-5.77, -7.693, -2.04], [-5.77, -3.846, -2.04], [-9.616, -7.693, -2.04], [-1.923, -3.846, -2.04], [-1.923, 0.0, -2.04], [-5.77, 0.0, -2.04], [0.0, 0.0, -0.68], [-3.846, -7.693, -0.68], [-3.846, 0.0, -0.68], [-7.693, -7.693, -0.68], [-7.693, -3.846, -0.68], [-3.846, -3.846, -0.68], [-3.846, -9.616, 0.68], [-3.846, -5.77, 0.68], [-7.693, -9.616, 0.68], [-7.693, -5.77, 0.68], [-7.693, -1.923, 0.68], [-3.846, -1.923, 0.68], [-5.77, -1.923, 2.04], [-9.616, -9.616, 2.04], [-1.923, -1.923, 2.04], [-5.77, -9.616, 2.04], [-5.77, -5.77, 2.04], [-1.923, -5.77, 2.04], [-5.77, 0.0, 3.4], [-9.616, -7.693, 3.4], [-1.923, 0.0, 3.4], [-5.77, -7.693, 3.4], [-5.77, -3.846, 3.4], [-1.923, -3.846, 3.4], [-3.846, -3.846, 4.76], [-3.846, 0.0, 4.76], [-7.693, -3.846, 4.76], [0.0, 0.0, 4.76], [-3.846, -7.693, 4.76], [-7.693, -7.693, 4.76], [-3.856, -1.91, 6.18], [-7.714, -9.625, 6.069], [-7.716, -1.916, 6.149], [-3.873, -9.628, 6.03], [-3.812, -5.758, 6.154], [-7.678, -5.774, 6.16], [-5.773, -9.703, 7.351], [-9.672, -9.742, 7.348], [-5.734, -5.765, 7.516], [-5.815, -1.844, 7.55], [-9.586, -5.761, 7.562], [-1.919, -1.838, 7.568], [-9.628, -7.912, 8.708], [-5.6, -7.855, 8.714], [-5.728, -3.765, 8.892], [-1.788, -3.752, 8.945], [-9.864, -11.451, 8.932], [-5.874, -11.409, 8.937], [-7.521, -8.144, 10.012], [-7.916, -11.147, 10.166], [-3.708, -3.708, 10.33], [-3.839, -8.234, 10.36], [-4.033, -10.917, 10.418], [-7.603, -3.778, 10.479], [-5.615, -5.845, 10.484], [-9.266, -6.188, 10.571], [-4.265, -1.696, 11.369], [-8.028, -9.436, 11.908], [-7.02, -2.173, 12.14], [-10.462, -9.531, 12.319], [-6.627, -11.478, 12.293], [-6.957, -7.186, 12.293], [-3.075, -4.998, 12.309], [-4.163, -7.153, 12.612], [-8.12, -4.876, 12.723], [-0.395, -0.094, 12.769], [-1.998, -2.437, 13.397], [-5.349, -0.284, 13.529], [-5.629, -9.315, 13.584], [-5.52, -4.606, 13.589], [-9.33, -7.206, 13.691], [-6.917, -2.422, 14.574], [-10.706, -9.43, 14.698], [-2.977, -4.808, 14.665], [-6.766, -6.965, 14.709], [-2.913, -0.145, 14.747], [-8.131, -4.712, 15.59], [-0.398, -0.159, 15.61], [-8.105, -9.409, 15.598], [-4.264, -7.061, 15.63], [-4.271, -2.448, 15.626], [-5.541, -0.153, 16.543], [-5.554, -9.356, 16.573], [-9.392, -7.073, 16.569], [-5.556, -4.734, 16.549], [-1.717, -2.464, 16.548], [-3.0, -4.764, 17.561], [-6.845, -2.454, 17.536], [-2.979, -0.135, 17.558], [-10.682, -9.374, 17.544], [-6.846, -7.044, 17.554], [-4.282, -2.456, 18.507], [-0.416, -0.14, 18.494], [-8.128, -9.363, 18.511], [-4.292, -7.057, 18.529], [-8.133, -4.762, 18.525], [-9.429, -7.074, 19.497], [-5.578, -4.758, 19.504], [-1.711, -2.468, 19.452], [-5.53, -0.132, 19.458], [-5.569, -9.336, 19.479], [-3.022, -4.794, 20.498], [-6.846, -2.444, 20.458], [-2.971, -0.129, 20.442], [-10.705, -9.371, 20.473], [-6.886, -7.042, 20.505]]}, "structure_relaxed_in_r2scan": {"lattice_angstrom": [[-7.693, 0.0, 0.0], [-3.846, -11.539, 0.0], [3.039, 3.177, 36.815]], "species": ["Zr", "Zr", "Zr", "Zr", "Zr", "Os", "Os", "Os", "Os", "Os", "Zr", "Zr", "Zr", "Zr", "Zr", "Os", "Os", "Os", "Os", "Si", "Si", "Si", "Si", "Si", "Si", "Si", "Zr", "Si", "Si", "Si", "Si", "Si", "Si", "Si", "Si", "Si", "Si", "Si", "Si", "Si", "Si", "Si", "Si", "Si", "Si", "Si", "Si", "Si", "Si", "Si", "Si", "Si", "Si", "Si", "Si", "Si", "Si", "Si", "Si", "Si", "Si", "Si", "Si", "Si", "Si", "Si", "Si", "Si", "Si", "Si", "Si", "Si", "Si", "Si", "Si", "Si", "Si", "Si", "Si", "Si", "Si", "Si", "Si", "Si", "Si", "Si", "Si", "Si", "Si", "Si", "Si", "Si", "Si", "Si", "Si", "Si", "Si", "Si", "Si", "Si", "Si", "Si", "Si", "Si", "Si", "Si", "Si", "Si", "Si", "Si", "Si", "Si", "Si", "Si", "Si", "Si", "Si", "Si", "Si", "Si", "Si", "Si", "Zr", "Zr", "Si", "Os", "Si", "Si", "Si", "Si", "Si", "Os", "Os", "Os", "Zr", "Zr", "Zr", "Zr", "Zr", "Os", "Os", "Os", "Os", "Os", "Zr", "Zr", "Zr", "Zr", "Zr", "Os", "Os", "Os", "Os", "Os", "Zr", "Zr", "Zr", "Zr", "Zr", "Os", "Os", "Os", "Os", "Os", "Zr", "Zr", "Zr", "Zr", "Zr", "Os", "Os", "Os", "Os", "Os"], "cartesian_positions_angstrom": [[-3.453, -3.316, -15.444], [-7.353, -5.647, -15.424], [-3.516, -7.955, -15.347], [-7.362, -1.035, -15.367], [-7.387, -10.282, -15.349], [-4.776, -5.654, -14.554], [-8.519, -3.34, -14.446], [-4.785, -0.965, -14.392], [-4.835, -10.371, -14.41], [-8.656, -7.892, -14.418], [-5.768, -3.302, -13.429], [-2.291, -5.345, -13.303], [-5.983, -8.064, -13.358], [-10.073, -10.104, -13.253], [-2.384, -1.346, -13.148], [-7.355, -5.672, -12.554], [-7.323, -10.234, -12.519], [-7.29, -1.051, -12.528], [-3.418, -7.554, -12.211], [-5.038, -5.782, -12.185], [-8.221, -3.45, -12.002], [-8.656, -7.787, -12.043], [-4.956, -10.666, -11.951], [-4.953, -0.563, -11.92], [-3.585, -3.733, -11.479], [-3.843, -9.163, -10.404], [-5.99, -4.032, -10.371], [-7.619, -9.238, -10.279], [-7.832, -1.861, -10.291], [-3.63, -6.004, -10.291], [-7.588, -6.506, -10.222], [-3.988, -1.847, -10.188], [-9.622, -9.598, -9.002], [-5.69, -9.477, -8.908], [-2.002, -1.827, -8.88], [-9.458, -5.841, -8.874], [-5.608, -6.05, -8.771], [-5.94, -1.9, -8.761], [-1.912, -3.837, -7.581], [-5.767, -11.45, -7.543], [-9.628, -11.46, -7.513], [-9.618, -7.745, -7.501], [-5.799, -3.943, -7.468], [-5.748, -7.801, -7.306], [-7.733, -7.701, -6.087], [-7.729, -3.854, -6.135], [-3.787, -7.7, -6.072], [-3.822, -3.861, -6.162], [-3.836, 0.019, -6.151], [-0.016, 0.015, -6.141], [-7.693, -5.77, -4.76], [-7.693, -1.923, -4.76], [-3.846, -5.77, -4.76], [-3.846, -1.923, -4.76], [-7.693, -9.616, -4.76], [-3.846, -9.616, -4.76], [-5.77, -9.616, -3.4], [-5.77, -5.77, -3.4], [-9.616, -9.616, -3.4], [-1.923, -5.77, -3.4], [-1.923, -1.923, -3.4], [-5.77, -1.923, -3.4], [-5.77, -7.693, -2.04], [-5.77, -3.846, -2.04], [-9.616, -7.693, -2.04], [-1.923, -3.846, -2.04], [-1.923, 0.0, -2.04], [-5.77, 0.0, -2.04], [0.0, 0.0, -0.68], [-3.846, -7.693, -0.68], [-3.846, 0.0, -0.68], [-7.693, -7.693, -0.68], [-7.693, -3.846, -0.68], [-3.846, -3.846, -0.68], [-3.846, -9.616, 0.68], [-3.846, -5.77, 0.68], [-7.693, -9.616, 0.68], [-7.693, -5.77, 0.68], [-7.693, -1.923, 0.68], [-3.846, -1.923, 0.68], [-5.77, -1.923, 2.04], [-9.616, -9.616, 2.04], [-1.923, -1.923, 2.04], [-5.77, -9.616, 2.04], [-5.77, -5.77, 2.04], [-1.923, -5.77, 2.04], [-5.77, 0.0, 3.4], [-9.616, -7.693, 3.4], [-1.923, 0.0, 3.4], [-5.77, -7.693, 3.4], [-5.77, -3.846, 3.4], [-1.923, -3.846, 3.4], [-3.846, -3.846, 4.76], [-3.846, 0.0, 4.76], [-7.693, -3.846, 4.76], [0.0, 0.0, 4.76], [-3.846, -7.693, 4.76], [-7.693, -7.693, 4.76], [-3.847, -1.91, 6.182], [-7.709, -9.624, 6.078], [-7.699, -1.918, 6.15], [-3.849, -9.621, 6.036], [-3.818, -5.758, 6.154], [-7.676, -5.773, 6.158], [-5.754, -9.702, 7.347], [-9.658, -9.733, 7.383], [-5.737, -5.76, 7.519], [-5.799, -1.846, 7.561], [-9.588, -5.762, 7.551], [-1.9, -1.825, 7.563], [-9.645, -7.88, 8.739], [-5.656, -7.861, 8.722], [-5.675, -3.782, 8.885], [-1.718, -3.746, 8.924], [-9.841, -11.462, 8.95], [-5.838, -11.402, 8.94], [-7.565, -8.121, 10.05], [-7.88, -11.153, 10.16], [-3.671, -3.722, 10.283], [-3.846, -8.281, 10.338], [-4.004, -10.901, 10.425], [-7.538, -3.806, 10.533], [-5.64, -5.887, 10.534], [-9.265, -6.097, 10.582], [-4.165, -1.681, 11.359], [-7.992, -9.487, 11.929], [-7.003, -2.183, 12.157], [-10.434, -9.54, 12.358], [-6.598, -11.506, 12.301], [-6.971, -7.225, 12.34], [-3.257, -5.036, 12.291], [-4.102, -7.286, 12.546], [-8.216, -4.93, 12.721], [-0.382, -0.136, 12.791], [-1.985, -2.462, 13.418], [-5.362, -0.289, 13.529], [-5.62, -9.335, 13.584], [-5.64, -4.74, 13.612], [-9.388, -7.229, 13.691], [-6.936, -2.474, 14.589], [-10.711, -9.455, 14.741], [-3.048, -4.821, 14.674], [-6.858, -7.046, 14.783], [-2.963, -0.186, 14.778], [-8.187, -4.75, 15.624], [-0.422, -0.188, 15.635], [-8.128, -9.436, 15.602], [-4.312, -7.101, 15.639], [-4.327, -2.491, 15.615], [-5.566, -0.187, 16.587], [-5.577, -9.388, 16.615], [-9.44, -7.098, 16.624], [-5.606, -4.776, 16.583], [-1.75, -2.492, 16.56], [-3.042, -4.788, 17.576], [-6.876, -2.482, 17.555], [-3.006, -0.173, 17.579], [-10.713, -9.398, 17.574], [-6.88, -7.087, 17.595], [-4.308, -2.48, 18.523], [-0.445, -0.171, 18.52], [-8.151, -9.396, 18.543], [-4.321, -7.086, 18.559], [-8.168, -4.785, 18.545], [-9.457, -7.094, 19.513], [-5.61, -4.786, 19.513], [-1.737, -2.488, 19.464], [-5.571, -0.161, 19.478], [-5.593, -9.386, 19.497], [-3.046, -4.802, 20.503], [-6.874, -2.468, 20.467], [-2.992, -0.156, 20.464], [-10.721, -9.4, 20.505], [-6.898, -7.081, 20.525]]}}, {"contact_face": "(110)", "contact_strains_percent": [1.8, -4.0], "area_angstrom2": 88.8, "formula": "Os33Si112Zr38", "electron_barrier_eV": 0.26, "hole_barrier_eV": 0.86, "interface_energy_J_per_m2": 0.85, "rough_electron_barriers_at_the_semiconductors_upper_and_lower_faces_from_the_field_in_its_middle_eV": [0.19, 0.34], "k_mesh": [6, 2, 1], "largest_force_eV_per_angstrom": 0.051, "relaxation_settled": true, "thickest_mixed_layer_angstrom": 2.6, "contact_atoms": 71, "contact_atoms_over_3.6_angstrom_from_the_semiconductors": 42, "structure_from_the_learned_potential": {"lattice_angstrom": [[3.846, 3.846, 0.0], [-11.539, 11.539, 0.0], [5.473, -4.804, 39.178]], "species": ["Zr", "Zr", "Zr", "Zr", "Zr", "Os", "Os", "Os", "Zr", "Os", "Os", "Os", "Os", "Os", "Os", "Zr", "Os", "Zr", "Zr", "Os", "Os", "Zr", "Zr", "Zr", "Si", "Si", "Si", "Si", "Si", "Zr", "Si", "Si", "Si", "Si", "Si", "Si", "Si", "Si", "Si", "Si", "Si", "Si", "Si", "Si", "Si", "Si", "Si", "Si", "Si", "Si", "Si", "Si", "Si", "Si", "Si", "Si", "Si", "Si", "Si", "Si", "Si", "Si", "Si", "Si", "Si", "Si", "Si", "Si", "Si", "Si", "Si", "Si", "Si", "Si", "Si", "Si", "Si", "Si", "Si", "Si", "Si", "Si", "Si", "Si", "Si", "Si", "Si", "Si", "Si", "Si", "Si", "Si", "Si", "Si", "Si", "Si", "Si", "Si", "Si", "Si", "Si", "Si", "Si", "Si", "Si", "Si", "Si", "Si", "Si", "Si", "Si", "Si", "Si", "Si", "Si", "Si", "Si", "Si", "Si", "Si", "Si", "Si", "Si", "Si", "Si", "Si", "Si", "Si", "Si", "Si", "Si", "Zr", "Si", "Si", "Si", "Si", "Si", "Zr", "Zr", "Zr", "Os", "Zr", "Zr", "Zr", "Os", "Os", "Si", "Zr", "Os", "Os", "Os", "Os", "Os", "Zr", "Os", "Zr", "Zr", "Zr", "Zr", "Zr", "Os", "Zr", "Os", "Zr", "Os", "Zr", "Os", "Zr", "Os", "Zr", "Os", "Zr", "Os", "Zr", "Os", "Zr", "Os", "Zr", "Os", "Zr", "Os", "Zr", "Os"], "cartesian_positions_angstrom": [[-7.843, 11.767, -15.552], [-4.599, 11.143, -15.526], [0.452, 0.828, -15.471], [-5.23, 6.601, -15.366], [1.09, 5.299, -15.326], [-6.535, 9.226, -15.461], [-9.763, 9.838, -15.477], [2.387, 2.738, -15.406], [-2.086, 5.95, -15.243], [-3.33, 8.54, -15.337], [-0.825, 3.371, -15.274], [-4.006, 4.024, -15.212], [-6.868, 7.039, -13.219], [-6.184, 11.492, -13.21], [-9.463, 12.011, -13.166], [-4.901, 8.981, -13.08], [2.65, 4.926, -13.051], [-8.093, 9.578, -13.117], [-7.544, 13.92, -13.088], [-0.448, 5.621, -12.954], [-3.79, 6.297, -12.907], [0.749, 2.956, -12.891], [-1.846, 8.231, -12.806], [-2.409, 3.751, -12.779], [-4.581, 11.398, -11.39], [-7.799, 11.722, -11.363], [0.472, 0.514, -11.314], [1.184, 4.998, -11.097], [-0.632, 6.644, -10.764], [-5.683, 7.35, -10.756], [-3.826, 5.269, -10.614], [-4.043, 9.447, -10.236], [-7.798, 9.634, -10.131], [-7.589, 13.729, -10.079], [0.327, 2.458, -10.055], [-2.032, 5.754, -9.063], [-1.724, 1.924, -8.996], [-1.995, 9.405, -8.904], [-5.86, 9.558, -8.761], [-9.604, 9.646, -8.703], [-9.434, 13.599, -8.672], [-1.923, 3.854, -7.633], [-1.992, 7.55, -7.516], [-5.819, 7.573, -7.505], [-5.801, 11.515, -7.439], [2.012, 3.983, -7.415], [-9.571, 11.602, -7.419], [-7.714, 7.665, -6.119], [-7.685, 11.538, -6.071], [-3.842, 3.836, -6.19], [-3.886, 7.677, -6.132], [-11.489, 11.568, -6.071], [-0.007, 3.87, -6.171], [-7.693, 9.616, -4.76], [-7.693, 13.462, -4.76], [-3.846, 5.77, -4.76], [-3.846, 9.616, -4.76], [0.0, 1.923, -4.76], [0.0, 5.77, -4.76], [-5.77, 5.77, -3.4], [-5.77, 9.616, -3.4], [-1.923, 1.923, -3.4], [-1.923, 5.77, -3.4], [-9.616, 9.616, -3.4], [-9.616, 13.462, -3.4], [-5.77, 7.693, -2.04], [-5.77, 11.539, -2.04], [-1.923, 3.846, -2.04], [-1.923, 7.693, -2.04], [-9.616, 11.539, -2.04], [1.923, 3.846, -2.04], [-3.846, 3.846, -0.68], [-3.846, 7.693, -0.68], [-11.539, 11.539, -0.68], [0.0, 3.846, -0.68], [-7.693, 7.693, -0.68], [-7.693, 11.539, -0.68], [-3.846, 5.77, 0.68], [-3.846, 9.616, 0.68], [0.0, 1.923, 0.68], [0.0, 5.77, 0.68], [-7.693, 9.616, 0.68], [-7.693, 13.462, 0.68], [-1.923, 1.923, 2.04], [-1.923, 5.77, 2.04], [-9.616, 9.616, 2.04], [-9.616, 13.462, 2.04], [-5.77, 5.77, 2.04], [-5.77, 9.616, 2.04], [-1.923, 3.846, 3.4], [-1.923, 7.693, 3.4], [-9.616, 11.539, 3.4], [1.923, 3.846, 3.4], [-5.77, 7.693, 3.4], [-5.77, 11.539, 3.4], [-11.539, 11.539, 4.76], [0.0, 3.846, 4.76], [-7.693, 7.693, 4.76], [-7.693, 11.539, 4.76], [-3.846, 3.846, 4.76], [-3.846, 7.693, 4.76], [-0.025, 1.934, 6.112], [-0.052, 5.783, 6.14], [-7.638, 9.604, 6.11], [-7.673, 13.466, 6.086], [-3.881, 5.766, 6.156], [-3.828, 9.6, 6.138], [1.933, 1.954, 7.407], [-5.73, 13.404, 7.404], [-1.966, 1.975, 7.474], [-5.728, 9.545, 7.518], [-1.976, 5.818, 7.547], [-1.947, 9.586, 7.568], [-9.544, 11.522, 8.65], [1.928, 3.881, 8.772], [-5.685, 11.506, 8.808], [-2.014, 3.883, 8.882], [-5.768, 7.641, 8.959], [-2.054, 7.69, 9.011], [-11.435, 11.557, 9.963], [-7.66, 11.474, 10.022], [-0.005, 3.919, 10.14], [-3.85, 11.525, 10.305], [-0.102, 7.734, 10.315], [-3.962, 7.648, 10.497], [-7.56, 13.437, 11.212], [0.173, 1.888, 11.376], [-7.621, 9.693, 11.555], [-0.09, 5.767, 11.71], [-4.08, 9.665, 11.781], [-3.998, 5.718, 11.964], [-1.92, 3.815, 12.147], [2.159, 2.465, 12.464], [2.144, 4.801, 12.463], [-9.643, 9.971, 12.638], [-6.008, 10.152, 13.269], [-2.327, 9.526, 13.4], [-2.017, 6.742, 14.047], [-4.704, 7.904, 14.117], [-7.852, 12.424, 14.386], [-3.92, 4.852, 14.313], [0.307, 1.701, 14.379], [-8.037, 8.329, 14.342], [0.709, 5.841, 14.449], [2.33, 3.549, 14.615], [-9.957, 10.727, 14.75], [-1.342, 3.979, 14.72], [-2.147, 9.273, 16.347], [-1.404, 2.092, 16.726], [-3.956, 7.272, 16.609], [-0.789, 6.618, 16.706], [-6.499, 12.387, 16.846], [-9.7, 12.98, 16.832], [-5.312, 9.899, 16.559], [-7.181, 7.935, 16.78], [-8.389, 10.449, 16.865], [0.543, 3.954, 16.83], [-7.76, 14.878, 16.889], [-2.752, 4.715, 16.812], [-5.58, 7.583, 18.98], [-3.668, 9.506, 18.978], [-2.398, 7.011, 18.968], [-4.321, 5.044, 19.013], [-4.92, 12.036, 19.142], [-6.83, 10.129, 19.15], [0.21, 1.78, 19.156], [2.129, 3.715, 19.154], [-8.121, 12.68, 19.21], [-10.036, 10.757, 19.217], [0.822, 6.296, 19.08], [-1.091, 4.369, 19.079], [-2.063, 9.2, 21.335], [-3.99, 7.274, 21.346], [-2.689, 4.724, 21.353], [-0.77, 6.644, 21.348], [-5.268, 9.808, 21.434], [-7.192, 7.886, 21.44], [-7.807, 14.928, 21.535], [-9.731, 13.011, 21.522], [-8.462, 10.442, 21.546], [-6.541, 12.365, 21.543], [0.526, 4.05, 21.433], [-1.394, 2.126, 21.43]]}, "structure_relaxed_in_r2scan": {"lattice_angstrom": [[3.846, 3.846, 0.0], [-11.539, 11.539, 0.0], [5.578, -4.735, 39.076]], "species": ["Zr", "Zr", "Zr", "Zr", "Zr", "Os", "Os", "Os", "Zr", "Os", "Os", "Os", "Os", "Os", "Os", "Zr", "Os", "Zr", "Zr", "Os", "Os", "Zr", "Zr", "Zr", "Si", "Si", "Si", "Si", "Si", "Zr", "Si", "Si", "Si", "Si", "Si", "Si", "Si", "Si", "Si", "Si", "Si", "Si", "Si", "Si", "Si", "Si", "Si", "Si", "Si", "Si", "Si", "Si", "Si", "Si", "Si", "Si", "Si", "Si", "Si", "Si", "Si", "Si", "Si", "Si", "Si", "Si", "Si", "Si", "Si", "Si", "Si", "Si", "Si", "Si", "Si", "Si", "Si", "Si", "Si", "Si", "Si", "Si", "Si", "Si", "Si", "Si", "Si", "Si", "Si", "Si", "Si", "Si", "Si", "Si", "Si", "Si", "Si", "Si", "Si", "Si", "Si", "Si", "Si", "Si", "Si", "Si", "Si", "Si", "Si", "Si", "Si", "Si", "Si", "Si", "Si", "Si", "Si", "Si", "Si", "Si", "Si", "Si", "Si", "Si", "Si", "Si", "Si", "Si", "Si", "Si", "Si", "Zr", "Si", "Si", "Si", "Si", "Si", "Zr", "Zr", "Zr", "Os", "Zr", "Zr", "Zr", "Os", "Os", "Si", "Zr", "Os", "Os", "Os", "Os", "Os", "Zr", "Os", "Zr", "Zr", "Zr", "Zr", "Zr", "Os", "Zr", "Os", "Zr", "Os", "Zr", "Os", "Zr", "Os", "Zr", "Os", "Zr", "Os", "Zr", "Os", "Zr", "Os", "Zr", "Os", "Zr", "Os", "Zr", "Os"], "cartesian_positions_angstrom": [[-7.912, 11.737, -15.504], [-4.677, 11.111, -15.466], [0.405, 0.825, -15.421], [-5.321, 6.587, -15.34], [1.041, 5.295, -15.304], [-6.621, 9.199, -15.401], [-9.836, 9.814, -15.404], [2.339, 2.734, -15.342], [-2.151, 5.955, -15.234], [-3.411, 8.519, -15.307], [-0.868, 3.366, -15.239], [-4.067, 4.025, -15.203], [-6.955, 6.976, -13.125], [-6.233, 11.459, -13.138], [-9.519, 12.002, -13.101], [-4.998, 8.911, -13.04], [2.627, 4.943, -13.023], [-8.165, 9.546, -13.052], [-7.606, 13.911, -13.045], [-0.483, 5.592, -12.951], [-3.881, 6.318, -12.894], [0.699, 2.995, -12.816], [-1.923, 8.211, -12.813], [-2.461, 3.768, -12.819], [-4.688, 11.356, -11.308], [-7.856, 11.714, -11.314], [0.414, 0.507, -11.266], [1.173, 5.152, -11.101], [-0.654, 6.765, -10.766], [-5.777, 7.431, -10.647], [-3.878, 5.302, -10.604], [-3.973, 9.352, -10.341], [-7.792, 9.63, -10.135], [-7.622, 13.717, -10.078], [0.285, 2.42, -10.015], [-2.038, 5.78, -9.081], [-1.741, 1.877, -8.953], [-1.97, 9.387, -8.918], [-5.81, 9.575, -8.787], [-9.609, 9.64, -8.717], [-9.459, 13.573, -8.657], [-1.939, 3.853, -7.649], [-1.984, 7.549, -7.506], [-5.815, 7.577, -7.526], [-5.794, 11.512, -7.444], [1.99, 3.95, -7.386], [-9.581, 11.584, -7.41], [-7.701, 7.669, -6.126], [-7.685, 11.532, -6.077], [-3.841, 3.846, -6.182], [-3.889, 7.681, -6.141], [-11.499, 11.563, -6.064], [-0.031, 3.859, -6.165], [-7.693, 9.616, -4.76], [-7.693, 13.462, -4.76], [-3.846, 5.77, -4.76], [-3.846, 9.616, -4.76], [0.0, 1.923, -4.76], [0.0, 5.77, -4.76], [-5.77, 5.77, -3.4], [-5.77, 9.616, -3.4], [-1.923, 1.923, -3.4], [-1.923, 5.77, -3.4], [-9.616, 9.616, -3.4], [-9.616, 13.462, -3.4], [-5.77, 7.693, -2.04], [-5.77, 11.539, -2.04], [-1.923, 3.846, -2.04], [-1.923, 7.693, -2.04], [-9.616, 11.539, -2.04], [1.923, 3.846, -2.04], [-3.846, 3.846, -0.68], [-3.846, 7.693, -0.68], [-11.539, 11.539, -0.68], [0.0, 3.846, -0.68], [-7.693, 7.693, -0.68], [-7.693, 11.539, -0.68], [-3.846, 5.77, 0.68], [-3.846, 9.616, 0.68], [0.0, 1.923, 0.68], [0.0, 5.77, 0.68], [-7.693, 9.616, 0.68], [-7.693, 13.462, 0.68], [-1.923, 1.923, 2.04], [-1.923, 5.77, 2.04], [-9.616, 9.616, 2.04], [-9.616, 13.462, 2.04], [-5.77, 5.77, 2.04], [-5.77, 9.616, 2.04], [-1.923, 3.846, 3.4], [-1.923, 7.693, 3.4], [-9.616, 11.539, 3.4], [1.923, 3.846, 3.4], [-5.77, 7.693, 3.4], [-5.77, 11.539, 3.4], [-11.539, 11.539, 4.76], [0.0, 3.846, 4.76], [-7.693, 7.693, 4.76], [-7.693, 11.539, 4.76], [-3.846, 3.846, 4.76], [-3.846, 7.693, 4.76], [-0.03, 1.936, 6.112], [-0.043, 5.785, 6.144], [-7.64, 9.607, 6.109], [-7.681, 13.464, 6.084], [-3.864, 5.764, 6.153], [-3.826, 9.602, 6.131], [1.927, 1.954, 7.409], [-5.739, 13.413, 7.396], [-1.956, 1.986, 7.49], [-5.727, 9.557, 7.508], [-1.963, 5.811, 7.556], [-1.938, 9.59, 7.55], [-9.558, 11.521, 8.656], [1.938, 3.88, 8.769], [-5.686, 11.518, 8.796], [-1.984, 3.891, 8.908], [-5.755, 7.643, 8.932], [-2.068, 7.701, 8.996], [-11.446, 11.552, 9.991], [-7.664, 11.46, 10.009], [0.054, 3.975, 10.165], [-3.835, 11.528, 10.275], [-0.127, 7.79, 10.298], [-3.971, 7.674, 10.489], [-7.568, 13.406, 11.22], [0.148, 1.916, 11.366], [-7.587, 9.68, 11.533], [-0.15, 5.847, 11.722], [-4.11, 9.701, 11.768], [-4.107, 5.746, 11.957], [-1.936, 3.86, 12.066], [2.138, 2.533, 12.42], [2.09, 4.854, 12.421], [-9.622, 9.997, 12.578], [-6.03, 10.212, 13.28], [-2.361, 9.572, 13.409], [-2.01, 6.773, 14.042], [-4.678, 7.924, 14.011], [-7.821, 12.521, 14.356], [-3.89, 4.837, 14.238], [0.313, 1.711, 14.358], [-7.997, 8.352, 14.298], [0.705, 5.936, 14.437], [2.28, 3.602, 14.568], [-9.908, 10.798, 14.67], [-1.279, 4.026, 14.622], [-2.108, 9.323, 16.325], [-1.365, 2.14, 16.696], [-3.907, 7.322, 16.563], [-0.765, 6.663, 16.687], [-6.446, 12.438, 16.779], [-9.655, 13.023, 16.773], [-5.251, 9.938, 16.507], [-7.15, 7.978, 16.736], [-8.333, 10.497, 16.781], [0.576, 4.008, 16.785], [-7.731, 14.925, 16.816], [-2.718, 4.757, 16.748], [-5.531, 7.632, 18.934], [-3.618, 9.556, 18.948], [-2.352, 7.049, 18.928], [-4.281, 5.094, 18.968], [-4.879, 12.095, 19.072], [-6.783, 10.183, 19.088], [0.255, 1.819, 19.09], [2.17, 3.763, 19.094], [-8.074, 12.729, 19.125], [-9.988, 10.813, 19.139], [0.866, 6.336, 19.03], [-1.056, 4.415, 19.036], [-2.026, 9.252, 21.297], [-3.949, 7.321, 21.306], [-2.661, 4.765, 21.299], [-0.736, 6.683, 21.305], [-5.217, 9.868, 21.376], [-7.143, 7.945, 21.384], [-7.763, 14.979, 21.46], [-9.69, 13.065, 21.444], [-8.412, 10.504, 21.471], [-6.49, 12.427, 21.466], [0.561, 4.093, 21.378], [-1.358, 2.175, 21.374]]}}, {"contact_face": "(110)", "contact_strains_percent": [1.8, -4.0], "area_angstrom2": 88.8, "formula": "Os35Si103Zr39", "electron_barrier_eV": 0.37, "hole_barrier_eV": 0.75, "interface_energy_J_per_m2": 1.06, "k_mesh": [4, 2, 1], "largest_force_eV_per_angstrom": 0.118, "relaxation_settled": true, "thickest_mixed_layer_angstrom": 2.3, "contact_atoms": 74, "contact_atoms_over_3.6_angstrom_from_the_semiconductors": 44, "structure_from_the_learned_potential": {"lattice_angstrom": [[7.693, 0.0, 0.0], [0.0, 11.539, 0.0], [1.835, -0.924, 37.215]], "species": ["Zr", "Zr", "Zr", "Zr", "Zr", "Zr", "Os", "Os", "Os", "Os", "Os", "Os", "Os", "Zr", "Zr", "Os", "Si", "Os", "Os", "Os", "Zr", "Zr", "Zr", "Zr", "Si", "Si", "Si", "Si", "Si", "Si", "Si", "Zr", "Si", "Si", "Si", "Si", "Si", "Si", "Si", "Si", "Si", "Si", "Si", "Si", "Si", "Si", "Si", "Si", "Si", "Si", "Si", "Si", "Si", "Si", "Si", "Si", "Si", "Si", "Si", "Si", "Si", "Si", "Si", "Si", "Si", "Si", "Si", "Si", "Si", "Si", "Si", "Si", "Si", "Si", "Si", "Si", "Si", "Si", "Si", "Si", "Si", "Si", "Si", "Si", "Si", "Si", "Si", "Si", "Si", "Si", "Si", "Si", "Si", "Si", "Si", "Si", "Si", "Si", "Si", "Si", "Si", "Si", "Si", "Si", "Si", "Si", "Si", "Si", "Si", "Si", "Si", "Si", "Si", "Si", "Si", "Si", "Si", "Si", "Zr", "Si", "Zr", "Si", "Si", "Si", "Si", "Si", "Si", "Si", "Si", "Zr", "Zr", "Os", "Zr", "Zr", "Os", "Zr", "Zr", "Os", "Os", "Os", "Os", "Os", "Os", "Os", "Os", "Os", "Os", "Zr", "Zr", "Zr", "Zr", "Zr", "Zr", "Zr", "Zr", "Zr", "Zr", "Zr", "Zr", "Os", "Os", "Os", "Os", "Os", "Os", "Zr", "Zr", "Zr", "Zr", "Zr", "Zr", "Os", "Os", "Os", "Os", "Os", "Os"], "cartesian_positions_angstrom": [[4.86, 9.069, -15.126], [7.4, 1.361, -15.073], [7.446, 7.118, -15.11], [2.288, 11.003, -15.06], [2.269, 5.16, -15.05], [4.86, 3.25, -15.025], [2.301, 8.105, -15.088], [7.411, 10.01, -15.094], [4.866, 6.136, -15.067], [4.866, 0.372, -14.972], [2.269, 2.296, -14.96], [7.42, 4.226, -14.944], [6.149, 8.079, -12.941], [3.562, 7.03, -12.834], [1.064, 9.317, -12.789], [3.61, 4.224, -12.793], [0.88, 0.774, -12.698], [0.965, 6.288, -12.752], [3.718, 9.868, -12.693], [6.236, 2.301, -12.664], [3.523, 1.198, -12.607], [6.159, 5.23, -12.589], [6.21, 10.959, -12.437], [1.068, 3.46, -12.374], [7.418, 7.731, -11.033], [4.67, 3.055, -11.003], [4.883, 8.427, -10.959], [7.248, 1.546, -10.47], [3.969, 5.435, -10.483], [3.749, 10.604, -10.395], [0.335, 5.55, -10.335], [2.258, 7.918, -10.308], [0.137, 10.088, -10.197], [3.593, 1.383, -9.795], [5.917, 5.673, -9.076], [5.813, 9.654, -9.017], [1.538, 1.954, -8.918], [2.162, 5.633, -8.87], [5.653, 1.848, -8.735], [1.974, 9.96, -8.731], [5.824, 7.66, -7.658], [5.773, 3.855, -7.526], [2.009, 7.732, -7.503], [1.89, 3.801, -7.463], [5.737, 11.469, -7.429], [1.823, 0.209, -7.333], [3.821, 0.015, -6.091], [3.854, 3.837, -6.141], [3.94, 7.693, -6.166], [-0.082, -0.013, -6.048], [-0.033, 3.856, -6.116], [0.016, 7.693, -6.197], [3.846, 1.923, -4.76], [3.846, 5.77, -4.76], [3.846, 9.616, -4.76], [0.0, 1.923, -4.76], [0.0, 5.77, -4.76], [0.0, 9.616, -4.76], [5.77, 9.616, -3.4], [5.77, 1.923, -3.4], [5.77, 5.77, -3.4], [1.923, 9.616, -3.4], [1.923, 1.923, -3.4], [1.923, 5.77, -3.4], [5.77, 11.539, -2.04], [5.77, 3.846, -2.04], [5.77, 7.693, -2.04], [1.923, 11.539, -2.04], [1.923, 3.846, -2.04], [1.923, 7.693, -2.04], [0.0, 7.693, -0.68], [0.0, 0.0, -0.68], [0.0, 3.846, -0.68], [3.846, 7.693, -0.68], [3.846, 0.0, -0.68], [3.846, 3.846, -0.68], [0.0, 9.616, 0.68], [0.0, 1.923, 0.68], [0.0, 5.77, 0.68], [3.846, 9.616, 0.68], [3.846, 1.923, 0.68], [3.846, 5.77, 0.68], [1.923, 5.77, 2.04], [1.923, 9.616, 2.04], [1.923, 1.923, 2.04], [5.77, 5.77, 2.04], [5.77, 9.616, 2.04], [5.77, 1.923, 2.04], [1.923, 7.693, 3.4], [1.923, 11.539, 3.4], [1.923, 3.846, 3.4], [5.77, 7.693, 3.4], [5.77, 11.539, 3.4], [5.77, 3.846, 3.4], [3.846, 3.846, 4.76], [3.846, 7.693, 4.76], [3.846, 0.0, 4.76], [0.0, 3.846, 4.76], [0.0, 7.693, 4.76], [0.0, 0.0, 4.76], [3.868, 5.763, 6.091], [3.808, 9.625, 6.187], [3.8, 1.914, 6.122], [7.801, 5.785, 6.058], [7.665, 9.617, 6.185], [7.724, 1.912, 6.114], [5.87, 5.526, 7.282], [5.756, 1.906, 7.405], [1.981, 5.923, 7.469], [1.926, 1.939, 7.55], [5.732, 9.504, 7.576], [1.872, 9.689, 7.59], [5.56, 0.062, 8.802], [5.882, 7.099, 8.904], [1.985, 4.067, 8.816], [5.99, 3.756, 8.79], [1.942, 7.782, 8.941], [1.657, 11.388, 9.255], [0.323, 2.166, 9.738], [4.041, 4.24, 9.909], [5.501, 9.22, 10.307], [0.073, 7.302, 10.304], [3.708, 11.499, 10.418], [0.207, 4.508, 10.944], [2.844, 2.525, 10.965], [0.364, 9.88, 10.973], [5.164, 6.118, 11.0], [2.955, 8.306, 11.024], [6.079, 0.555, 11.025], [1.513, 0.434, 12.614], [1.55, 6.239, 12.65], [4.152, 1.318, 12.685], [6.679, 2.451, 12.754], [4.066, 4.282, 12.752], [1.506, 3.347, 12.816], [4.129, 10.08, 12.828], [6.755, 8.074, 12.85], [6.622, 5.263, 12.88], [4.134, 7.216, 12.86], [1.604, 9.094, 12.906], [6.735, 10.89, 12.91], [0.278, 1.389, 15.084], [2.844, 11.029, 15.101], [5.385, 3.304, 15.117], [2.827, 5.238, 15.112], [0.286, 7.151, 15.144], [5.414, 9.081, 15.173], [2.825, 2.336, 15.124], [5.413, 0.449, 15.173], [0.275, 4.284, 15.175], [5.387, 6.189, 15.205], [2.849, 8.118, 15.208], [0.298, 10.06, 15.218], [4.11, 4.252, 17.482], [4.131, 10.064, 17.497], [1.554, 6.184, 17.485], [6.684, 2.348, 17.493], [1.567, 0.446, 17.487], [6.685, 8.123, 17.502], [6.678, 5.215, 17.494], [6.692, 11.021, 17.5], [4.12, 7.15, 17.502], [1.552, 3.301, 17.482], [4.12, 1.394, 17.494], [1.565, 9.09, 17.502], [2.839, 2.351, 19.844], [2.852, 8.124, 19.807], [0.27, 4.258, 19.836], [5.406, 0.435, 19.849], [0.279, 10.059, 19.82], [5.399, 6.179, 19.816], [5.4, 3.289, 19.837], [5.404, 9.102, 19.821], [2.838, 5.214, 19.812], [0.279, 1.389, 19.841], [2.843, 11.021, 19.832], [0.276, 7.152, 19.794]]}, "structure_relaxed_in_r2scan": {"lattice_angstrom": [[7.693, 0.0, 0.0], [0.0, 11.539, 0.0], [1.868, -0.887, 37.256]], "species": ["Zr", "Zr", "Zr", "Zr", "Zr", "Zr", "Os", "Os", "Os", "Os", "Os", "Os", "Os", "Zr", "Zr", "Os", "Si", "Os", "Os", "Os", "Zr", "Zr", "Zr", "Zr", "Si", "Si", "Si", "Si", "Si", "Si", "Si", "Zr", "Si", "Si", "Si", "Si", "Si", "Si", "Si", "Si", "Si", "Si", "Si", "Si", "Si", "Si", "Si", "Si", "Si", "Si", "Si", "Si", "Si", "Si", "Si", "Si", "Si", "Si", "Si", "Si", "Si", "Si", "Si", "Si", "Si", "Si", "Si", "Si", "Si", "Si", "Si", "Si", "Si", "Si", "Si", "Si", "Si", "Si", "Si", "Si", "Si", "Si", "Si", "Si", "Si", "Si", "Si", "Si", "Si", "Si", "Si", "Si", "Si", "Si", "Si", "Si", "Si", "Si", "Si", "Si", "Si", "Si", "Si", "Si", "Si", "Si", "Si", "Si", "Si", "Si", "Si", "Si", "Si", "Si", "Si", "Si", "Si", "Si", "Zr", "Si", "Zr", "Si", "Si", "Si", "Si", "Si", "Si", "Si", "Si", "Zr", "Zr", "Os", "Zr", "Zr", "Os", "Zr", "Zr", "Os", "Os", "Os", "Os", "Os", "Os", "Os", "Os", "Os", "Os", "Zr", "Zr", "Zr", "Zr", "Zr", "Zr", "Zr", "Zr", "Zr", "Zr", "Zr", "Zr", "Os", "Os", "Os", "Os", "Os", "Os", "Zr", "Zr", "Zr", "Zr", "Zr", "Zr", "Os", "Os", "Os", "Os", "Os", "Os"], "cartesian_positions_angstrom": [[4.788, 8.964, -15.152], [7.355, 1.25, -15.094], [7.367, 7.012, -15.141], [2.225, 10.902, -15.065], [2.208, 5.057, -15.079], [4.798, 3.153, -15.043], [2.222, 8.002, -15.132], [7.353, 9.899, -15.116], [4.795, 6.047, -15.109], [4.811, 0.287, -14.996], [2.226, 2.184, -14.977], [7.352, 4.122, -14.967], [6.065, 7.978, -12.946], [3.453, 6.948, -12.879], [0.981, 9.224, -12.784], [3.554, 4.128, -12.808], [0.868, 0.674, -12.676], [0.871, 6.219, -12.775], [3.632, 9.775, -12.686], [6.289, 2.15, -12.634], [3.496, 1.128, -12.589], [6.083, 5.133, -12.629], [6.144, 10.854, -12.58], [1.048, 3.367, -12.391], [7.315, 7.687, -10.992], [4.686, 3.036, -11.019], [4.808, 8.235, -10.938], [7.252, 1.402, -10.423], [3.899, 5.442, -10.528], [3.792, 10.514, -10.356], [0.324, 5.431, -10.387], [2.163, 7.897, -10.359], [0.067, 10.33, -10.238], [3.63, 1.364, -9.782], [5.879, 5.7, -9.123], [5.778, 9.7, -9.017], [1.555, 1.966, -8.918], [2.12, 5.645, -8.874], [5.671, 1.83, -8.696], [1.945, 9.971, -8.766], [5.82, 7.694, -7.677], [5.764, 3.875, -7.553], [1.982, 7.779, -7.522], [1.891, 3.809, -7.461], [5.774, 11.463, -7.394], [1.849, 0.212, -7.337], [3.837, 0.01, -6.086], [3.856, 3.842, -6.141], [3.928, 7.696, -6.185], [-0.048, -0.016, -6.037], [-0.041, 3.862, -6.127], [0.002, 7.701, -6.194], [3.846, 1.923, -4.76], [3.846, 5.77, -4.76], [3.846, 9.616, -4.76], [0.0, 1.923, -4.76], [0.0, 5.77, -4.76], [0.0, 9.616, -4.76], [5.77, 9.616, -3.4], [5.77, 1.923, -3.4], [5.77, 5.77, -3.4], [1.923, 9.616, -3.4], [1.923, 1.923, -3.4], [1.923, 5.77, -3.4], [5.77, 11.539, -2.04], [5.77, 3.846, -2.04], [5.77, 7.693, -2.04], [1.923, 11.539, -2.04], [1.923, 3.846, -2.04], [1.923, 7.693, -2.04], [0.0, 7.693, -0.68], [0.0, 0.0, -0.68], [0.0, 3.846, -0.68], [3.846, 7.693, -0.68], [3.846, 0.0, -0.68], [3.846, 3.846, -0.68], [0.0, 9.616, 0.68], [0.0, 1.923, 0.68], [0.0, 5.77, 0.68], [3.846, 9.616, 0.68], [3.846, 1.923, 0.68], [3.846, 5.77, 0.68], [1.923, 5.77, 2.04], [1.923, 9.616, 2.04], [1.923, 1.923, 2.04], [5.77, 5.77, 2.04], [5.77, 9.616, 2.04], [5.77, 1.923, 2.04], [1.923, 7.693, 3.4], [1.923, 11.539, 3.4], [1.923, 3.846, 3.4], [5.77, 7.693, 3.4], [5.77, 11.539, 3.4], [5.77, 3.846, 3.4], [3.846, 3.846, 4.76], [3.846, 7.693, 4.76], [3.846, 0.0, 4.76], [0.0, 3.846, 4.76], [0.0, 7.693, 4.76], [0.0, 0.0, 4.76], [3.849, 5.771, 6.089], [3.755, 9.642, 6.184], [3.877, 1.908, 6.102], [7.791, 5.797, 6.066], [7.631, 9.626, 6.193], [7.794, 1.913, 6.133], [5.845, 5.554, 7.277], [5.817, 1.914, 7.422], [1.968, 5.959, 7.489], [2.048, 2.003, 7.522], [5.665, 9.596, 7.545], [1.831, 9.708, 7.628], [5.513, 0.092, 8.836], [5.795, 7.039, 8.982], [2.104, 4.075, 8.756], [6.008, 3.789, 8.771], [1.855, 7.798, 8.992], [1.676, 11.37, 9.37], [0.378, 2.222, 9.554], [4.078, 4.2, 9.934], [5.558, 9.232, 10.267], [0.026, 6.988, 10.325], [3.8, 11.577, 10.542], [0.217, 4.497, 10.879], [2.85, 2.452, 10.955], [0.491, 9.608, 10.976], [5.173, 6.05, 11.041], [3.003, 8.262, 11.035], [6.977, 0.182, 10.709], [1.502, 0.352, 12.623], [1.518, 6.172, 12.676], [4.064, 1.308, 12.791], [6.606, 2.295, 12.607], [4.041, 4.195, 12.754], [1.435, 3.318, 12.769], [4.129, 10.018, 12.85], [6.735, 8.009, 12.826], [6.587, 5.17, 12.875], [4.097, 7.135, 12.877], [1.62, 9.019, 12.951], [6.715, 10.843, 12.893], [0.237, 1.321, 15.066], [2.814, 10.944, 15.147], [5.352, 3.227, 15.107], [2.796, 5.158, 15.114], [0.261, 7.075, 15.161], [5.392, 9.006, 15.195], [2.786, 2.261, 15.114], [5.385, 0.384, 15.155], [0.236, 4.186, 15.152], [5.371, 6.112, 15.204], [2.823, 8.039, 15.238], [0.259, 9.996, 15.22], [4.086, 4.174, 17.472], [4.101, 10.002, 17.497], [1.526, 6.107, 17.488], [6.654, 2.276, 17.482], [1.535, 0.379, 17.491], [6.657, 8.048, 17.5], [6.66, 5.142, 17.496], [6.655, 10.957, 17.516], [4.098, 7.077, 17.519], [1.523, 3.232, 17.49], [4.088, 1.33, 17.504], [1.534, 9.02, 17.519], [2.814, 2.278, 19.863], [2.819, 8.062, 19.824], [0.25, 4.185, 19.852], [5.376, 0.373, 19.878], [0.24, 9.992, 19.838], [5.373, 6.108, 19.833], [5.377, 3.231, 19.848], [5.37, 9.03, 19.829], [2.816, 5.144, 19.821], [0.253, 1.326, 19.86], [2.812, 10.949, 19.836], [0.247, 7.087, 19.806]]}}], "notes_on_the_results": {"notes": ["in all of its cells the two crystals have mixed, so the interface isn't abrupt: the barrier there is that of the mixed layer found, and not of the contact's own crystal and face, and the interface energy includes the heat of that reaction, as far as this thin cell and short search let it go", "the search could add or remove atoms at the chemical potentials given, as if from a reservoir, and the interface energy includes what that gained; had the two crystals been their only source, with pure elements left over, the same cells would give 1.01 J/m², or less if those elements reacted in turn"]}, "run_times": ["structure search with the learned potential PET-MAD, 5 runs (113 to 183 atoms): 591 to 947 s each on 16 vCPUs (AMD EPYC).", "r²SCAN relaxation in our DFT code, 3 runs (174 to 183 atoms): 287 to 1,448 s each on 16 vCPUs (AMD EPYC).", "r²SCAN single point in our DFT code (174 atoms): 732 s on 16 vCPUs (Intel Xeon).", "r²SCAN single point in our DFT code, 2 runs (177 to 183 atoms): 194 to 291 s each on 16 vCPUs (AMD EPYC, Intel Xeon)."]}